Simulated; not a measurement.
{"formula": "Zn2Ga3Al4", "space_group": "C2/m", "property": "relaxed structure and formation energy", "method": {"name": "r²SCAN", "program": "dft", "known_error": "On alloys and other crystals with few anions or none in our tests, it missed measured formation enthalpies by 0.05 eV per atom and volumes by 1.5% on average. Its competing phases and elements may have used any of our builds. Put on one zero, their energies agreed within 0.13 meV per atom in nine of ten, but about one magnetic run in fifty ended in another state."}, "notes": ["The hull is built from a list of measured and predicted phases of these elements, in the same method. Most of those were relaxed by a learned potential and then loosely by DFT, which in a few left the potential's cell as it was.", "The states at the Fermi level are averaged over about 0.1 eV.", "A label such as Ga1 counts that element's sites, in the structure's order.", "The formation energy is relative to hcp Zn, α-Ga and fcc Al.", "Our list of phases has no other structure of this formula, so none was compared."], "structure": {"cell": {"a": 12.091, "b": 4.012, "c": 6.296, "beta": 109.32}, "sites": [["Zn", "4i", 0.3302, 0, 1.0003], ["Ga", "2a", 0, 0, 0], ["Ga", "4i", 0.1153, 0, 0.6669], ["Al", "4i", 0.2212, 0, 0.3294], ["Al", "4i", 0.4462, 0, 0.6724]], "relaxed_in": "r²SCAN", "before_relaxation": {"source": "a calculated one from the Alexandria database", "space_group": "C2/m", "cell": {"a": 13.161, "b": 3.843, "c": 6.346, "beta": 108.24}, "sites": [["Zn", "4i", 0.3292, 0, 0.9991], ["Ga", "2a", 0, 0, 0], ["Ga", "4i", 0.112, 0, 0.6675], ["Al", "4i", 0.223, 0, 0.3309], ["Al", "4i", 0.44, 0, 0.6663]]}}, "values": {"formation_energy_eV_per_atom": 0.08, "energy_above_hull_meV_per_atom": 80, "cohesive_energy_eV_per_atom": 2.79, "band_gap_eV": 0.0, "states_at_fermi_level_per_eV_per_atom": 0.34, "unenhanced_sommerfeld_coefficient_mJ_per_K2_per_mol_of_atoms": 0.81, "density_g_per_cm3": 5.16, "volume_Å3_per_atom": 16.01, "magnetic_order": "none", "dimensions_of_bonding": 3, "is_polar": false, "nearest_neighbours_Å": {"Zn–Ga": 2.75, "Ga–Al": 2.79}, "neighbours": {"Zn": "5 Ga (1 at 2.75, 2 at 2.82 and 2 at 2.87 Å), 2 Zn at 2.79 Å and 5 Al (3 at 2.80, 1 at 2.81 and 1 at 2.85 Å) [cuboctahedron]", "Ga1": "6 Al (2 at 2.79 and 4 at 2.80 Å), 4 Zn at 2.87 Å and 2 Ga at 2.88 Å [cuboctahedron]", "Ga2": "3 Zn (1 at 2.75 and 2 at 2.82 Å), 7 Al at 2.81 to 2.87 Å and 2 Ga at 2.88 Å [cuboctahedron]", "Al1": "4 Ga (1 at 2.79, 2 at 2.81 and 1 at 2.82 Å), 3 Zn at 2.80 Å and 5 Al (4 at 2.85 and 1 at 2.86 Å) [cuboctahedron]", "Al2": "6 Ga (2 at 2.80, 2 at 2.84 and 2 at 2.87 Å), 2 Zn at 2.81 and 2.85 Å and 4 Al (2 at 2.85, 1 at 2.86 and 1 at 2.88 Å) [cuboctahedron]"}, "lowest_mixture_of_other_formulas": [{"formula": "Al", "share_of_atoms": 0.444}, {"formula": "Ga", "share_of_atoms": 0.333}, {"formula": "Zn", "share_of_atoms": 0.222}], "energy_above_that_mixture_meV_per_atom": 80}, "notes_on_the_results": {"notes": ["DFT reaches this structure both by itself and after a learned potential has taken the relaxation's first steps. No distortion of lower symmetry was looked for, except any that an order of spins or orbitals brings, so the crystal may be unstable against one.", "No moments survive from a start with parallel spins."]}, "run_times": {"relaxation_and_ground_state": ["The learned potential PET-MAD, first guess at the structure, which DFT may not use (9 atoms): 10 s on 4 vCPUs (AMD EPYC).", "r²SCAN single point, 4 runs (9 atoms): from 7 s (225 k-points, light settings) to 12 s (225 k-points, spin-polarised, light settings) on 4 vCPUs (AMD EPYC), summing to 38 s.", "r²SCAN single point (9 atoms, 640 k-points): 8 s on 16 vCPUs (AMD EPYC).", "r²SCAN relaxation, 4 runs (9 atoms): from 11 s (120 k-points, 10 steps) to 18 s (640 k-points, 6 steps) on 16 vCPUs (AMD EPYC), summing to 55 s.", "r²SCAN single point with band energies (9 atoms, 360 k-points, bands at 463 k-points): 10 s on 16 vCPUs (AMD EPYC).", "Together these used 23 vCPU-minutes."]}}